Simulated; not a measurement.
{"formula": "Mg6CdZnO8", "space_group": "P4/mmm", "property": "point defect", "of": {"defect": "Mg on Zn's site"}, "method": {"name": "DD-RSH-CAM supercell at one k-point, with the atoms held where r²SCAN left them after a search in PBEsol, and corrected for its size", "program": "VASP 6.6.1, with our DFT code for the band gap and the permittivities, and pydefect 0.10.1 for the correction"}, "notes": ["Charges from +2 to −2 were calculated, in a supercell of 80 atoms whose images lie 9.6 Å apart. There, at one mean-value k-point, away from Γ, VASP relaxed 13 defect structures with PBEsol, and then, with r²SCAN, the best at each charge that the defect held. A relaxation stops, often at its first step in the second functional, once it is predicted to gain under 4 meV more in the first or 8 meV in the second, and that gain is counted. One that runs out of steps may have up to 50 meV left. The size correction (after Kumagai and Oba) uses a static permittivity of 12.9 to 15.3 by axis.", "An electron that might trap itself beside it wasn't sought. Only the nearest neighbours are listed, so longer bonds may be left out.", "In our tests on nine oxides of Zn, Cd or main-group metals, DD-RSH-CAM's gap was always wider than the measured one, by 0.7 eV on average. So this gap may be too wide, and levels may lie nearer one edge or both than is given.", "The remaining notes are on the crystal's structure and ground state.", "The gap of an oxide of Zn, Cd, In or tetravalent Sn in r²SCAN is often half the real one."], "caution": "Some of these results are doubtful; see the notes after them.", "structure": {"cell": {"a": 4.32, "c": 8.57}, "sites": [["Mg", "1a", 0, 0, 0], ["Mg", "1b", 0, 0, 0.5], ["Mg", "4i", 0, 0.5, 0.2565], ["Cd", "1c", 0.5, 0.5, 0], ["Zn", "1d", 0.5, 0.5, 0.5], ["O", "2e", 0, 0.5, 0.5], ["O", "2f", 0, 0.5, 0], ["O", "2g", 0, 0, 0.25], ["O", "2h", 0.5, 0.5, 0.2651]], "relaxed_in": "r²SCAN", "starting_structure": "a calculated one from the Materials Project"}, "values": {"host_band_gap_eV": 4.59, "stable_charges": [0], "transition_levels": []}, "ground_state": {"method": "r²SCAN", "program": "our DFT code", "energy_above_hull_meV_per_atom": 79, "magnetic_order": "none"}, "notes_on_the_results": {"notes": ["VASP then ran DD-RSH-CAM on one of the defect's structures and on the perfect cell, with the atoms held. Those are the states that were stable in r²SCAN or might become so, and the hybrid hasn't tested any other charge. The valence-band top is the perfect cell's highest level, moved by r²SCAN's step from its k-point to the true top, and the gap of 4.6 eV is DD-RSH-CAM's by our DFT code. DD-RSH-CAM's share of exact exchange falls from 100% at short range to 28% at long range, which is the inverse of the crystal's electronic permittivity, and is half way between at 0.3 Å.", "The defect is neutral at every Fermi level, with no level found in the gap. No positive state was found to be stable in the gap. No negative state was found to be stable in the gap.", "Counting from the valence-band top, the study from r²SCAN's energies, in HSE06's gap of 3.0 eV, has no level in the gap.", "At a charge of 0, it has 6 O at 2.00 to 2.12 Å, where Zn had 6 O at 2.01 to 2.16 Å.", "Another form of this crystal is 1 meV per atom lower, so this one may be unstable to a distortion that this supercell can't hold."], "on_the_method": {"known_error": "This sort of defect wasn't checked systematically, but donors' levels deeper than 0.1 eV were 0.4 eV from measured ones on average, and anion vacancies' 0.2 eV."}}, "run_times": {"this_property": ["Our DFT code, r²SCAN DFPT permittivity and Born charges with their ground state (16 atoms, 64 k-points, further k-points of its own for the field's response): 20 s on 16 vCPUs (AMD EPYC).", "Our DFT code, RPA@r²SCAN dielectric matrix at one q-point with its ground state (16 atoms, 4 k-points, 667 empty bands, 150 eV screening cutoff): 23 s on 16 vCPUs (Intel Xeon).", "Our DFT code, DD-RSH-CAM single point (16 atoms, 64 k-points): 66 s on 16 vCPUs (Intel Xeon).", "Our DFT code, r²SCAN single point (16 atoms, 64 k-points): 8 s on 4 vCPUs (Intel Xeon).", "Our DFT code, HSE06 single point (16 atoms, 64 k-points): 21 s on 16 vCPUs (Intel Xeon).", "Our DFT code, r²SCAN single point with band energies (16 atoms, 128 k-points, bands at 4 k-points): 10 s on 4 vCPUs (Intel Xeon).", "Our DFT code, r²SCAN DFPT Γ-point phonons, permittivity and Born charges with their ground state (16 atoms, 64 k-points, further k-points of its own for the field's response): 37 s on 16 vCPUs (AMD EPYC).", "pydefect, finite-size charge corrections, 14 runs: 2 to 4 s each on 4 vCPUs (AMD EPYC), summing to 40 s.", "Its runs, timed or not, include those on the perfect crystal, and the semilocal search for the defect's structures."]}}